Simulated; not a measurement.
{"formula": "Nd2Mo4O15", "space_group": "P-1", "property": "refractive index and optical absorption", "method": {"name": "r²SCAN by independent particles, moved to HSE06's gap, without excitons, local fields, phonons or spin–orbit coupling", "program": "our DFT code", "known_error": "We have no test with 4f electrons held in the core, and in our tests on 54 other crystals with direct gaps over 1.2 eV, it missed the refractive index measured below the gap by 3% on average."}, "notes": ["The 4f electrons of Nd are held in the core, so every transition from or to them is missing, and the real crystal can absorb light below these onsets.", "The onsets share the error of HSE06's gap. In our tests on 35 oxides of early transition metals to which it gave over 4 eV, HSE06's gap was always wider than the measured one, mostly an edge of absorption, by 1.0 eV on average.", "Coordinates of k are in the reciprocal axes of the conventional cell.", "The remaining notes are on the crystal's structure and ground state.", "A real form can lie above another if it is made at high pressure or temperature. DFT can also misrank two forms, as r²SCAN puts rutile above anatase, and hcp Co above bcc.", "Nd is calculated as trivalent, with its 4f electrons held in the core, so their moment and levels are left out. Its PAW file is pslibrary's, regenerated with an added f projector that was set by agreement with VASP.", "The gap in r²SCAN is usually too narrow, but the 4f levels that are left out, above all Pr's and Tb's, can really lie inside a wide gap, and make the real one narrower still."], "values": {"refractive_index_at_long_wavelengths": 2.02, "electronic_permittivity": 4.08, "refractive_index_at_589_nm": 2.07, "refractive_index_at_589_nm_by_polarisation": {"at 24° from a": 2.05, "at 39° from c": 2.07, "at 47° from b": 2.1}, "birefringence_at_long_wavelengths": 0.053, "birefringence_at_589_nm": 0.055, "abbe_number": 27, "onset_of_direct_absorption_at_1_per_μm_eV": 4.59, "onset_above_band_gap_eV": 0.08, "onset_of_direct_absorption_at_10_per_μm_eV": 5.09, "direct_absorption_at_589_nm_per_μm": 0, "efficiency_of_an_ideal_solar_cell_0.5_μm_thick_by_direct_absorption_percent": 0.0}, "structure": {"cell": {"a": 7.333, "b": 7.541, "c": 11.859, "alpha": 88.64, "beta": 83.11, "gamma": 84.77}, "sites": [["Nd", "2i", 0.1784, 0.0934, 0.223], ["Nd", "2i", 0.2616, 0.5944, 0.778], ["Mo", "2i", 0.0644, 0.7538, 0.4758], ["Mo", "2i", 0.2224, 0.5774, 0.1277], ["Mo", "2i", 0.2705, 0.0793, 0.8719], ["Mo", "2i", 0.4094, 0.3295, 0.4645], ["O", "2i", 0.0722, 0.4085, 0.1803], ["O", "2i", 0.0848, 0.7398, 0.6229], ["O", "2i", 0.1244, 0.9531, 0.4067], ["O", "2i", 0.1487, 0.9103, 0.8148], ["O", "2i", 0.1556, 0.7863, 0.1893], ["O", "2i", 0.1715, 0.2796, 0.5483], ["O", "2i", 0.2012, 0.1032, 0.0173], ["O", "2i", 0.2004, 0.5745, 0.4127], ["O", "2i", 0.2163, 0.6042, 0.9814], ["O", "2i", 0.232, 0.2881, 0.8051], ["O", "2i", 0.3787, 0.2409, 0.3323], ["O", "2i", 0.417, 0.5129, 0.5963], ["O", "2i", 0.4465, 0.5009, 0.1533], ["O", "2i", 0.453, 0.8295, 0.4776], ["O", "2i", 0.4949, -0.0052, 0.1508]], "relaxed_in": "r²SCAN", "starting_structure": "a measured one from the Crystallography Open Database"}, "ground_state": {"method": "r²SCAN", "program": "our DFT code", "energy_above_hull_meV_per_atom": 11, "magnetic_order_without_4f_moments": "none"}, "notes_on_the_results": {"notes": ["Every transition is moved up by 1.10 eV, which makes the least direct gap 4.54 eV, as in HSE06. The band gap in HSE06 is 4.52 eV, and without phonons nothing is absorbed between the two.", "The transition across r²SCAN's least direct gap, at a point near k = (0.53, 0.16, 0.41), is forbidden or nearly so: its Kane energy 2|p|²/m is under 0.01 eV. The first transition at that point whose mean Kane energy is 1 eV or more lies 1.19 eV higher.", "Some polarisation reaches 1 per μm at 4.58 eV, and at 4.75 eV all of them do, a spread of 0.17 eV. The first polarisation lies at 22° from a and the last at 46° from c, 37° apart.", "Up to 12 eV, the mean ε₂, smoothed by 0.1 eV, has peaks of 7.1 at 6.2 eV and 5.0 at 9.4 eV.", "The remaining notes are on the crystal's structure and ground state.", "The crystal lies 11 meV per atom above another structure of this formula, a measured one (COD 1535931) in space group P-1 too but with its atoms arranged differently."]}, "run_times": {"this_property": ["Our DFT code, HSE06 single point with band energies (42 atoms, 12 k-points, bands at 8 k-points): 14 min on 32 vCPUs (Intel Xeon).", "Our DFT code, r²SCAN single point with independent-particle optics (42 atoms, 32 k-points, 362 bands, k·p interpolation between the k-points): 2.4 min on 16 vCPUs (Intel Xeon).", "Our DFT code, r²SCAN single point with independent-particle optics (42 atoms, 32 k-points, 1 k-point for the optics, 128 empty bands): 1.7 min on 16 vCPUs (Intel Xeon).", "Together these used 8.4 vCPU-hours."]}}